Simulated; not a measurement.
{"formula": "Ta6Co7", "space_group": "R-3m", "property": "magnetic moments under pressure", "method": {"name": "r²SCAN, from cells of slightly less and more volume with the shape and atoms relaxed, at 0 K", "program": "dft", "known_error": "In our tests of r²SCAN on three strongly magnetic metals, the net moment's fall with pressure was within 12% of the measured one in two of them, but three times too small in YFe₂, and in 29 crystals whose d ln m/d ln V was 1 or more, another meta-GGA found no magnetic order in half, and typically differed by a factor of two in the rest."}, "notes": ["The values leave out spin–orbit coupling.", "The remaining notes are on the crystal's structure and ground state.", "r²SCAN puts the magnetic metals Cr, Fe and Co too low in energy beside many of their compounds, so one that has been made can seem unstable, most of all where that element is among its competing phases.", "r²SCAN can give a metal moments that are too large, or that the real one lacks, and can choose the wrong order."], "caution": "Some of these results are doubtful; see the notes after them.", "structure": {"cell": {"a": 4.847, "c": 25.808}, "sites": [["Ta", "6c", 0, 0, 0.1657], ["Ta", "6c", 0, 0, 0.343], ["Ta", "6c", 0, 0, 0.4492], ["Co", "3a", 0, 0, 0], ["Co", "18h", 0.1653, 0.8347, 0.9243]], "relaxed_in": "r²SCAN", "starting_structure": "a calculated one, made by putting other elements into a structure from the Materials Project or the Crystallography Open Database and relaxing it with the learned potential PET-OMat"}, "values": {"log_moment_slope_with_log_volume": 4.23, "hydrostatic_bulk_modulus_GPa": 242}, "ground_state": {"method": "r²SCAN", "program": "dft", "energy_above_hull_meV_per_atom": 65, "magnetic_order": "antiferromagnetic"}, "notes_on_the_results": {"notes": ["With 2% less and more volume (steps of 0.02 in ln V), and the shape and atoms relaxed, in the same magnetic order, the pressure changes by +5.07 and −4.62 GPa, which is a bulk modulus of 242 GPa. Each 1% of volume changes a by 0.34% and c by 0.31%.", "The integral of the spin density's size, which is 0.37 μB per atom, changes by −7.37% when squeezed and by +9.54% when stretched, so d ln m/d ln V is 4.23.", "Its elastic constants didn't settle whether the structure is mechanically stable, and these results are for it with its symmetry kept."]}, "run_times": {"this_property": ["r²SCAN relaxation in a fixed cell, 5 runs (26 atoms, 289 k-points, spin-polarised): from 62 s (4 steps) to 1.7 min (3 steps) on 16 vCPUs, summing to 7.1 min."]}}